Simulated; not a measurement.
{"material": "amorphous Nb₂O₅", "defect": "interstitial Cu", "method": "These results are calculated by density functional theory, in the hybrid HSE06 unless a key names another functional. The film is modelled by 6 periodic cells, with no surface, which were chosen from 8 for a low energy and a wide gap. First the learned potential PET-MAD-S 1.6 quenched them from the melt at about 60 K/ps, with springs to keep hot anions from pairing. r²SCAN then aged each by keeping whichever of over 100 local disturbances lowered it, and r²SCAN+rVV10 relaxed it to zero stress. Plain r²SCAN then relaxed its atoms once more. Each site is a random hollow of a cell. The film only relaxes about the defect, and isn't melted or annealed with it, so an impurity that was there during growth may be bonded otherwise. The search can move the defect by a bond or more, and to another place at each charge. Our plane-wave PAW DFT code relaxed each charge at fixed volume and spin, first in r²SCAN (500 eV) from distorted starts and from the neighbouring charges' structures, and then in HSE06 (450 eV) from the best of those, at Γ. Spin–orbit coupling and zero-point motion are left out. Charged cells have Kumagai and Oba's correction, and vertical levels that of Gake et al., both in our own code, with the film's dielectric constants from perturbation theory in r²SCAN, at Γ in one to three of its cells.", "known_error": "In our tests, mostly on vacancies, H and main-group guests in oxides and nitrides, a site's thermodynamic level in HSE06 moved by 0.05 eV in VASP at the same structures (root mean square), by 0.2 in a cell four times as large, and by 0.2 with 60% more starts, which moved a mean of six sites by 0.1. Most hardly moved, and a few by 1 eV or more. Those starts moved HSE06's vertical levels by 0.4 eV, and formation energies in both HSE06 and r²SCAN by 0.2, apart from two sites in Si₃N₄. Where we compared them, HSE06's gaps of such cells lay from about 1.5 eV under measured ones (SiO₂ and AlN) to about 1 over (Nb₂O₅), so whether a level near an edge is in a real film's gap isn't settled.", "check_against_measurements": "In HSE06, eleven vertical levels in amorphous oxides were 0.9 eV from measured absorption, photoemission and detrapping energies (root mean square), which misses our bar of 0.6, though an absorption also has the attraction that these leave out. The error in a change was 1.2 eV, against 2.1 for predicting none. HSE06's thermodynamic levels in two silicate glasses failed against redox potentials in melts: under 80% of pairs were in order, and changes were worse than predicting none. A melt compensates each charge and these cells don't, and the errors follow the defect's charge, by about 1 eV for each unit.", "warnings": ["Some of these results are doubtful; see the notes after them."], "definitions": "A level is the Fermi level at which two relaxed charges are equal in energy, whatever barrier lies between them. A vertical level keeps the atoms of its first charge, and has no attraction between electron and hole. Each method's edges are its own highest filled and lowest empty levels of the same cell with nothing added. They can be tail states, and they and the film's own traps can lie on the miscoordinated atoms that a fast quench leaves. U is the level at which a charge gains an electron less that at which it loses one. It is given only at sites where every carrier is on or beside the defect, and the spin on the Cu changes in both steps with no bond between anions made or broken, so its mean needn't be the difference of the mean levels. A carrier counts as spread if under about half of it lies in a sphere of 15 atoms' volume. So small a cell can't hold a shallow, hydrogen-like state. A state with no unpaired electron is spin-restricted. Each method has its own state of each charge, which is the lowest that it found, except that one with a spread carrier has to be 0.7 eV lower to count, and one with a carrier trapped elsewhere 0.5 eV. Charges that weren't tried can be lower, as the film itself can trap further carriers. A bond is any contact within 0.45 Å of the covalent radii's sum that no third atom bridges at over 80°. Formation energies have the Fermi level at the method's own valence edge, and exchange atoms with fcc Cu. They leave out what the glass itself gained, where undoing the defect shows a gain. If the Cu held all the change, its formal valence would be the charge. An atom's spin or share is that in its Voronoi cell.", "charges_tried": ["+3", "+2", "+1", "0", "−1"], "site": "1 of 6", "place_angstrom": [7.93, 5.86, 11.27], "the_host_cells_atoms_by_number_of_bonds_in_r2scan": {"Nb": {"5": 5, "6": 20, "7": 5}, "O": {"2": 46, "3": 28, "4": 1}}, "structure_before_relaxing_made_from_the_r2scan_host": {"lattice_angstrom": [[11.512, -0.015, 0.574], [-0.01, 10.748, 0.64], [0.573, 0.649, 11.351]], "positions_angstrom": {"Nb1": [6.66, 9.51, 2.52], "Nb2": [5.42, 9.87, 7.7], "Nb3": [1.35, 2.4, 8.86], "Nb4": [9.35, 10.82, 0.12], "Nb5": [4.85, 7.41, 5.69], "Nb6": [8.28, 1.23, 5.79], "Nb7": [1.37, 9.52, 9.82], "Nb8": [2.93, 7.28, 12.13], "Nb9": [1.31, 6.14, 6.34], "Nb10": [6.07, 6.37, 10.17], "Nb11": [9.18, 4.32, 4.48], "Nb12": [0.21, 3.39, 5.44], "Nb13": [8.45, 7.42, 4.72], "Nb14": [11.64, 7.8, 3.93], "Nb15": [4.45, 2.54, 7.27], "Nb16": [4.84, 9.69, 11.32], "Nb17": [7.38, 2.85, 9.11], "Nb18": [4.88, 6.33, 2.7], "Nb19": [8.22, 8.67, 9.58], "Nb20": [0.41, 5.66, 10.1], "Nb21": [8.89, 1.68, 2.22], "Nb22": [4.58, 11.41, 5.07], "Nb23": [0.83, 11.32, 3.8], "Nb24": [3.16, 1.67, 0.41], "Nb25": [9.33, 5.88, 8.01], "Nb26": [3.36, 6.82, 8.75], "Nb27": [10.09, 7.29, 0.98], "Nb28": [10.92, 9.35, 7.28], "Nb29": [5.66, 3.29, 1.01], "Nb30": [5.6, 3.68, 4.57], "O31": [0.55, 2.57, 7.08], "O32": [9.12, 7.92, 11.44], "O33": [4.17, 7.73, 4.01], "O34": [11.04, 6.0, 12.29], "O35": [8.21, 5.82, 3.73], "O36": [5.47, 10.42, 3.51], "O37": [7.19, 9.56, 8.24], "O38": [9.99, 12.15, 1.37], "O39": [10.49, 0.82, -1.7], "O40": [3.96, 7.71, 1.37], "O41": [9.75, 2.8, 5.75], "O42": [4.13, 2.53, 5.24], "O43": [11.93, 7.79, 10.79], "O44": [4.77, 5.55, 8.98], "O45": [2.79, 2.76, 10.28], "O46": [1.93, 0.61, 9.08], "O47": [2.37, 6.08, 10.71], "O48": [7.7, 6.59, 9.14], "O49": [9.35, 10.58, 6.9], "O50": [2.84, 3.19, 7.82], "O51": [5.41, 2.15, 3.33], "O52": [1.75, 4.51, 5.46], "O53": [2.94, 11.13, 4.53], "O54": [3.98, 11.17, 11.95], "O55": [4.82, 10.13, 9.47], "O56": [0.87, 9.41, 3.04], "O57": [3.27, 6.6, 6.67], "O58": [9.48, 3.37, 2.92], "O59": [10.19, 8.12, 5.31], "O60": [9.85, 7.58, 2.89], "O61": [4.17, 11.39, 7.31], "O62": [8.54, 4.27, 8.42], "O63": [0.89, 2.18, 4.26], "O64": [4.3, 7.54, 10.4], "O65": [8.35, 1.92, 10.3], "O66": [7.4, 3.32, 4.95], "O67": [10.93, 4.8, 4.67], "O68": [11.14, 9.9, 11.85], "O69": [8.16, 10.55, 1.92], "O70": [0.44, 10.28, 5.51], "O71": [10.45, 5.92, 9.6], "O72": [6.74, 7.34, 5.71], "O73": [7.89, 1.93, 7.56], "O74": [4.99, 5.6, 4.65], "O75": [9.43, 8.01, 8.16], "O76": [6.58, 8.27, 10.51], "O77": [-0.81, 0.88, 2.57], "O78": [0.7, 6.99, 1.65], "O79": [1.66, 5.92, 8.36], "O80": [6.46, 0.56, 5.78], "O81": [6.72, 4.38, 10.44], "O82": [8.93, 10.21, 10.26], "O83": [5.55, 2.26, 8.82], "O84": [5.95, 6.1, 12.02], "O85": [4.77, 9.42, 5.85], "O86": [6.32, 7.53, 2.49], "O87": [0.52, 3.81, 9.87], "O88": [3.72, 3.36, 1.14], "O89": [3.06, 5.69, 2.24], "O90": [11.55, 9.89, 8.91], "O91": [4.96, 7.95, 7.81], "O92": [5.75, 4.5, 2.75], "O93": [1.84, 1.26, 1.68], "O94": [11.93, 7.75, 7.34], "O95": [2.58, 9.11, 11.28], "O96": [8.25, 1.01, 3.88], "O97": [8.87, 5.9, 6.17], "O98": [5.19, 1.59, 0.39], "O99": [5.5, 3.93, 6.63], "O100": [2.48, 8.59, 8.67], "O101": [11.13, 5.18, 7.26], "O102": [6.44, 10.24, 12.13], "O103": [7.82, 9.0, 4.05], "O104": [1.27, 6.96, 4.52], "O105": [7.43, 2.61, 1.48], "Cu106": [7.93, 5.86, 11.27]}}, "gap_in_hse06_ev": 4.23, "gap_in_r2scan_ev": 3.12, "levels": [{"charges": "+3/+2", "above_valence_edge_in_hse06_ev": 0.63, "below_conduction_edge_in_hse06_ev": 3.61, "above_valence_edge_in_r2scan_ev": 0.41, "notes_on_hse06": ["Here the spin changes on the atoms beside the Cu, and hardly on the Cu itself."]}, {"charges": "+2/+1", "above_valence_edge_in_hse06_ev": 2.35, "below_conduction_edge_in_hse06_ev": 1.88, "above_valence_edge_in_r2scan_ev": 1.4}, {"charges": "+1/0", "above_valence_edge_in_hse06_ev": 3.86, "below_conduction_edge_in_hse06_ev": 0.37, "above_valence_edge_in_r2scan_ev": 3.0, "notes_on_hse06": ["Here a carrier lies mainly on the film's atoms beyond the defect's first neighbours at charge 0, in a trap that the film has anyway or that the defect made."]}, {"charges": "0/−1", "above_valence_edge_in_hse06_ev": 3.8, "below_conduction_edge_in_hse06_ev": 0.43, "above_valence_edge_in_r2scan_ev": 3.13, "notes_on_hse06": ["Here a carrier lies mainly on the film's atoms beyond the defect's first neighbours at charge 0 and −1, in a trap that the film has anyway or that the defect made."]}, {"charges": "+1/−1", "above_valence_edge_in_hse06_ev": 3.83, "below_conduction_edge_in_hse06_ev": 0.4, "above_valence_edge_in_r2scan_ev": 3.06, "notes_on_hse06": ["Here a carrier lies mainly on the film's atoms beyond the defect's first neighbours at charge −1, in a trap that the film has anyway or that the defect made."]}], "vertical_levels": [{"from_charge": "+3", "to_charge": "+2", "above_valence_edge_in_hse06_ev": 2.27, "below_conduction_edge_in_hse06_ev": 1.96}, {"from_charge": "+2", "to_charge": "+1", "above_valence_edge_in_hse06_ev": 3.39, "below_conduction_edge_in_hse06_ev": 0.84}, {"from_charge": "+1", "to_charge": "+2", "above_valence_edge_in_hse06_ev": 1.02, "below_conduction_edge_in_hse06_ev": 3.21}], "states_in_hse06": [{"charge": "+3", "unpaired_electrons": 2, "carriers": "on or beside the defect", "lowest_of_the_charges_tried_at_fermi_levels": "below 0.63 eV", "formation_energy_in_r2scan_ev": -3.36, "correction_included_in_hse06_ev": 0.93, "bonds_of_the_added_Cu": "O at 1.83, O at 1.84, O at 1.91 Å", "atoms_with_most_spin": [{"atom": "O105", "spin": 0.96, "from_the_added_atom_angstrom": 1.8, "bonds": "Cu at 1.83, Nb at 2.20, Nb at 2.67 Å"}, {"atom": "Cu106", "spin": 0.77}, {"atom": "O58", "spin": 0.15, "from_the_added_atom_angstrom": 1.9, "bonds": "Cu at 1.91, Nb at 1.96, Nb at 2.08 Å"}], "other_minima": [{"uncorrected_energy_over_this_in_hse06_ev": -0.16, "unpaired_electrons": 2, "carriers": "some trapped elsewhere in the film"}, {"uncorrected_energy_over_this_in_hse06_ev": 0.36, "unpaired_electrons": 0}, {"uncorrected_energy_over_this_in_hse06_ev": 0.48, "unpaired_electrons": 0}], "unpaired_electrons_tried_in_either_method": [0, 2], "starts": {"HSE06": 4, "r²SCAN": 23}, "largest_force_ev_per_angstrom": 0.034, "relaxed_positions_of_atoms_that_moved_over_0.15_angstrom": {"Nb11": [9.18, 4.35, 4.69], "Nb20": [0.56, 5.65, 10.08], "Nb21": [9.38, 1.34, 2.5], "Nb22": [4.84, 11.45, 5.01], "Nb23": [1.23, 11.17, 4.09], "Nb26": [3.54, 6.9, 8.54], "Nb29": [5.42, 3.34, 1.11], "O33": [4.27, 7.84, 3.92], "O34": [10.88, 5.94, 12.19], "O38": [9.85, 12.27, 1.33], "O42": [4.28, 2.47, 5.19], "O44": [4.89, 5.58, 8.83], "O45": [2.64, 2.66, 10.37], "O47": [2.17, 5.85, 11.1], "O51": [5.43, 2.26, 3.21], "O53": [3.06, 11.06, 4.69], "O57": [3.27, 6.67, 6.5], "O64": [4.18, 7.34, 10.34], "O67": [10.96, 4.63, 4.66], "O70": [0.51, 10.18, 5.61], "O77": [-0.63, 0.71, 2.63], "O79": [1.82, 5.99, 8.4], "O93": [1.97, 1.13, 1.8], "O99": [5.41, 4.03, 6.56], "O105": [7.57, 2.94, 1.36], "Cu106": [9.57, 4.73, 12.64]}}, {"charge": "+2", "unpaired_electrons": 1, "carriers": "on or beside the defect", "lowest_of_the_charges_tried_at_fermi_levels": "above 0.63 eV and below 2.35 eV", "formation_energy_in_r2scan_ev": -2.95, "correction_included_in_hse06_ev": 0.55, "bonds_of_the_added_Cu": "O at 1.80, O at 1.86, O at 1.93 Å", "atoms_with_most_spin": [{"atom": "Cu106", "spin": 0.78}], "other_minima": [{"uncorrected_energy_over_this_in_hse06_ev": 0.16, "unpaired_electrons": 1}, {"uncorrected_energy_over_this_in_hse06_ev": 0.4, "unpaired_electrons": 1}], "unpaired_electrons_tried_in_either_method": [1], "starts": {"HSE06": 3, "r²SCAN": 20}, "largest_force_ev_per_angstrom": 0.014, "relaxed_positions_of_atoms_that_moved_over_0.15_angstrom": {"Nb4": [9.14, 10.93, 0.17], "Nb7": [1.54, 9.48, 9.59], "Nb17": [7.28, 2.96, 9.07], "Nb21": [9.35, 1.35, 2.47], "Nb22": [4.77, 11.41, 5.2], "Nb23": [1.24, 11.21, 4.04], "Nb27": [10.11, 7.49, 0.98], "O38": [9.68, 12.45, 1.29], "O39": [10.47, 0.75, -1.55], "O43": [11.95, 7.96, 10.85], "O45": [2.43, 2.54, 10.4], "O46": [1.92, 0.56, 8.81], "O47": [2.34, 6.19, 10.6], "O51": [5.63, 2.02, 3.56], "O53": [2.98, 11.03, 4.69], "O54": [4.08, 11.3, 11.82], "O56": [0.98, 9.42, 3.15], "O63": [0.79, 2.07, 4.31], "O65": [8.18, 1.96, 10.25], "O68": [10.79, 10.01, 12.14], "O69": [8.16, 10.7, 2.05], "O71": [10.49, 6.07, 9.52], "O73": [7.68, 2.0, 7.5], "O74": [5.17, 5.66, 4.64], "O77": [-0.61, 0.72, 2.47], "O78": [0.71, 7.14, 1.57], "O80": [6.48, 0.39, 5.71], "O83": [5.44, 2.37, 8.87], "O87": [0.42, 3.92, 9.76], "O88": [3.59, 3.54, 0.51], "O92": [5.25, 4.37, 2.74], "O93": [2.04, 1.39, 1.87], "O95": [2.66, 9.18, 11.14], "O98": [5.1, 1.66, 0.82], "O100": [2.6, 8.58, 8.47], "O103": [7.94, 8.97, 3.92], "O105": [7.42, 3.36, 1.28], "Cu106": [9.59, 4.85, 12.62]}}, {"charge": "+1", "unpaired_electrons": 0, "carriers": "on or beside the defect", "lowest_of_the_charges_tried_at_fermi_levels": "above 2.35 eV and below 3.83 eV", "formation_energy_in_r2scan_ev": -1.55, "correction_included_in_hse06_ev": 0.22, "bonds_of_the_added_Cu": "O at 1.89, O at 1.92, O at 2.28 Å", "other_minima": [{"uncorrected_energy_over_this_in_hse06_ev": 0.14, "unpaired_electrons": 0}], "unpaired_electrons_tried_in_either_method": [0, 2], "starts": {"HSE06": 3, "r²SCAN": 20}, "largest_force_ev_per_angstrom": 0.018, "relaxed_positions_of_atoms_that_moved_over_0.15_angstrom": {"Nb26": [3.54, 6.87, 8.54], "O34": [10.87, 5.98, 12.17], "O44": [4.86, 5.55, 8.84], "O47": [2.16, 5.87, 11.07], "O57": [3.27, 6.67, 6.5], "O64": [4.18, 7.34, 10.32], "O69": [8.05, 10.67, 1.92], "O71": [10.56, 6.05, 9.51], "O79": [1.81, 5.99, 8.38], "O103": [7.83, 8.95, 3.91], "O105": [7.56, 2.78, 1.41], "Cu106": [9.38, 4.85, 12.38]}}, {"charge": "0", "unpaired_electrons": 1, "carriers": "some trapped elsewhere in the film", "formation_energy_in_r2scan_ev": 1.45, "bonds_of_the_added_Cu": "O at 1.88, O at 1.92, O at 2.27 Å", "atoms_with_most_spin": [{"atom": "Nb3", "spin": 0.44, "from_the_added_atom_angstrom": 5.2, "bonds": "O at 1.92, O at 1.93, O at 1.99, O at 1.99, O at 2.07, O at 2.08 Å"}, {"atom": "Nb7", "spin": 0.12, "from_the_added_atom_angstrom": 6.2, "bonds": "O at 1.85, O at 1.87, O at 1.95, O at 2.02, O at 2.05, O at 2.29 Å"}, {"atom": "Nb20", "spin": 0.12, "from_the_added_atom_angstrom": 3.2, "bonds": "O at 1.83, O at 1.90, O at 1.94, O at 2.00, O at 2.11, O at 2.19 Å"}], "other_minima": [{"uncorrected_energy_over_this_in_hse06_ev": 0.28, "unpaired_electrons": 1}], "unpaired_electrons_tried_in_either_method": [1], "starts": {"HSE06": 3, "r²SCAN": 19}, "largest_force_ev_per_angstrom": 0.02, "relaxed_positions_of_atoms_that_moved_over_0.15_angstrom": {"Nb26": [3.47, 6.95, 8.56], "O34": [10.84, 5.97, 12.2], "O46": [1.82, 0.56, 9.18], "O47": [2.2, 5.87, 11.08], "O57": [3.26, 6.69, 6.52], "O64": [4.19, 7.41, 10.35], "O79": [1.79, 5.99, 8.38], "O105": [7.56, 2.75, 1.42], "Cu106": [9.37, 4.82, 12.4]}}, {"charge": "−1", "unpaired_electrons": 2, "carriers": "some trapped elsewhere in the film", "lowest_of_the_charges_tried_at_fermi_levels": "above 3.83 eV", "formation_energy_in_r2scan_ev": 4.58, "correction_included_in_hse06_ev": -0.11, "bonds_of_the_added_Cu": "O at 1.89, O at 1.93, O at 2.26 Å", "atoms_with_most_spin": [{"atom": "Nb26", "spin": 0.74, "from_the_added_atom_angstrom": 6.7, "bonds": "O at 1.96, O at 2.00, O at 2.03, O at 2.08, O at 2.13, O at 2.16, O at 2.60 Å"}, {"atom": "Nb3", "spin": 0.43, "from_the_added_atom_angstrom": 5.2, "bonds": "O at 1.91, O at 1.94, O at 1.99, O at 2.00, O at 2.06, O at 2.06 Å"}, {"atom": "Nb20", "spin": 0.14, "from_the_added_atom_angstrom": 3.3, "bonds": "O at 1.82, O at 1.89, O at 1.93, O at 2.02, O at 2.12, O at 2.15 Å"}, {"atom": "Nb7", "spin": 0.12, "from_the_added_atom_angstrom": 6.2, "bonds": "O at 1.78, O at 1.86, O at 1.97, O at 2.01, O at 2.06, O at 2.61 Å"}], "other_minima": [{"uncorrected_energy_over_this_in_hse06_ev": 0.21, "unpaired_electrons": 2}], "unpaired_electrons_tried_in_either_method": [0, 2], "starts": {"HSE06": 2, "r²SCAN": 25}, "largest_force_ev_per_angstrom": 0.028, "relaxed_positions_of_atoms_that_moved_over_0.15_angstrom": {"Nb7": [1.47, 9.49, 9.72], "O34": [10.9, 5.98, 12.17], "O47": [2.31, 5.98, 10.86], "O57": [3.23, 6.69, 6.53], "O68": [10.99, 9.91, 11.92], "O69": [8.04, 10.68, 1.95], "O100": [2.54, 8.73, 8.51], "O105": [7.56, 2.79, 1.43], "Cu106": [9.41, 4.85, 12.4]}}], "notes_on_the_results": {"warnings": ["A later check found that this learned potential's quench tends to leave Nb₂O₅ too open. We haven't tested how that affects the defects."]}}